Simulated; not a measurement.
{"defect": "Al in place of Hf", "place": "3.1 Å from the electrode's outer plane at interface 1, in the orthorhombic Hf₀.₅Zr₀.₅O₂", "stack": "orthorhombic Hf₀.₅Zr₀.₅O₂ between TiN(111) electrodes with 5.6 more O per nm²", "series": ["Al in place of the oxide's cation, in a stack of orthorhombic Hf₀.₅Zr₀.₅O₂ between TiN(111) electrodes with 5.6 more O per nm², by its depth", "Impurities in place of the oxide's cation at interface 1, in a stack of orthorhombic Hf₀.₅Zr₀.₅O₂ between TiN(111) electrodes with 5.6 more O per nm², by the element", "Al in place of the oxide's cation at the interface, for orthorhombic Hf₀.₅Zr₀.₅O₂ between electrodes, by the electrode"], "model": "The clean cell has 374 atoms and an area of 160 Å², with sides of 15.2 and 10.5 Å. It repeats the electrode and the oxide with no vacuum, so it's a shorted capacitor with two interfaces, whose outer planes of metal are 18.1 Å apart. The electrode is 7 atomic planes of rock-salt TiN(111), ending in Ti. It's strained by +1.6% and +1.3% in the plane, to fit the oxide, which has r²SCAN's lattice. The oxide has 9 O atoms beyond its formula for each interface. Its interior is polarised across the layers, from interface 2 towards interface 1, and its planes of Hf and Zr alternate. From interface 1 to 2, its planes of 12 cations have 20, 24, 25, 24, 24, 24 and 21 O atoms before, between and after them. The oxide's first layer at interface 1 is polarised the other way, which makes a head-to-head wall about 5 Å in, with an extra O atom. The learned potential PET-MAD annealed its faces from 2200 K, with springs that kept the electrode whole and the layers from mixing. r²SCAN took the lowest of 3 such stacks, tried 14 local disturbances on it (none of the last round lowered it by over 0.06 eV), and relaxed its atoms and period. It is one model, and a real interface has many structures. The Zr atoms at the head-to-head wall can trap electrons, which then count in the charge state of a defect beside them.", "method": "Plane-wave PAW DFT, with waves that fade out about a cutoff of 510 eV and end at 561, a shifted 2×2×1 k-mesh and 0.2 eV of Gaussian smearing, extrapolated to none. The meta-GGA r²SCAN relaxed all the atoms. The screened hybrid HSE06, the meta-GGA LAK and the GGA PBEsol are single points on its structures. Each functional's last run had a search for lower electronic states, and a free spin unless a note says otherwise. A hybrid gives the oxide the widest gap of these, and is the least suited to the metal. The learned potential PET-MAD relaxed 14 starts at this site. r²SCAN relaxed 3 of the resulting forms. Before r²SCAN's lowest form was chosen, another learned potential relaxed 64 distortions of the best so far, and r²SCAN relaxed 3 of the new forms that it gave. The lattice is the clean stack's. Every formation energy includes r²SCAN's step to a 4×4×1 mesh, which is +0.01 eV. The oxide's band edges are its bulk's in the same functional, lined up by the potential at its inner atoms. The cell is neutral, so any charge on the defect comes from the electrodes, whose Fermi level sets it. Every value is for this cell's 6.3 × 10¹³ defects per cm², with no correction to a lone defect. Inside the oxide that density favours smaller charges, lowers a positive defect's levels and raises a negative one's. No value has vibrations or temperature.", "known_errors": "Against 10 measured barriers for electrons, in stacks with stoichiometric interfaces, HSE06 was 1.34 eV off on average (42% of their size), mostly too low. That failed our check, as it did no better between like cases than predicting no change. Against 8 measured barriers for electrons, in stacks with oxidised interfaces, HSE06 was 0.80 eV off on average (25% of their size), mostly too low. That failed our check, as it did no better between like cases than predicting no change. A defect's shift of the barrier had the measured sign in 9 of 9 cases in HSE06, as a median over sites, though 7 of those medians were under 0.1 eV. No formation energy or size of a shift was checked. Where this model's barriers differ from a real gate's, a defect inside the oxide can take another charge there, and its energy differs by about its charge times that. In r²SCAN, doubling the cell's area (at one k-point) lowered the formation energies of charged defects inside the oxide by 0.07 to 0.21 eV in HfO₂ (four cases, averaging 3.5% of their mean size) and by 0.4 to 0.5 eV in SiO₂ (three, 23%). It moved two in amorphous Al₂O₃ by −0.1 and +0.7 eV, the second of which had rebuilt the small cell's glass, and two at an interface by up to 0.06 eV. A harder search, from other random starts, agreed within 0.02 eV in 22 of 23 sampled cases, and lowered one O vacancy in a glass by 1.4 eV (23%). Both used only PET-MAD. Further starts from another learned potential lowered 5 of 50 cases by over 0.1 eV, by a median of 0.4 eV (19%) and up to 4.8, and the method says whether this case had those. No search annealed, so a lower form can still be missed, above all in a glass.", "notes": ["In LAK, r²SCAN and PBEsol the oxide's inner atoms hold a little charge at the Fermi level, in the tails of the electrode's states or in states of their own.", "The clean oxide has filled states of its own in its gap, 1.1 eV under the Fermi level in r²SCAN.", "With a free spin HSE06 makes a false magnet of this electrode (0.19 μB on its average atom), so its values here have no spin."], "conventions": "A formation energy exchanges atoms with fcc Al and hcp Hf. A solid element has its r²SCAN structure and no spin, and a hybrid's energy for a metal is a doubtful zero. Edges and peaks count from the Fermi level, and the near atoms' places from the defect, with z rising through the oxide from interface 1 to 2. The barrier runs from the Fermi level to the oxide's conduction edge. The bands' shift fades towards a far electrode because the two are shorted. The barrier's shift follows that of the bands back to the nearer interface, and a positive one raises the electrode's effective work function. A peak is one in the density of Kohn–Sham states on the oxide's atoms near the defect, between −5 and +2.8 eV, and isn't a charge transition level. An orbital of both spins that lay wholly on those atoms would count as two states.", "the_site_in_the_clean_stack_in_r²SCAN": [{"atom": "Hf163", "bonds_angstrom": ["O 2.05", "O 2.07", "O 2.10", "O 2.13", "O 2.16", "O 2.34", "O 2.82"], "bader_charge": 2.53}], "formation_energy_eV": {"HSE06": 0.86, "LAK": 0.69, "r²SCAN": 0.89, "PBEsol": 1.06}, "electron_barrier_of_the_clean_interface_eV": {"HSE06": 0.32, "LAK": 0.12, "r²SCAN": 0.15, "PBEsol": 0.09}, "shift_of_that_barrier_eV": {"HSE06": 0.18, "LAK": 0.14, "r²SCAN": 0.14, "PBEsol": 0.11}, "agreement_of_the_functionals": {"formation_energy": "the same sign in all, with a spread of 0.37 eV, or 42% of its mean size", "shift_of_the_barrier": "the same sign in all, with a spread of 0.07 eV, or 49% of its mean size"}, "relaxed_structure": {"r²SCAN": {"bonds_angstrom": {"Al375": {"O365": 1.83, "O186": 1.89, "O167": 1.9, "O165": 1.94, "O185": 1.96}}, "largest_move_of_a_host_atom_angstrom": {"within 5 Å": 0.41, "beyond": 0.11}, "near_atoms_angstrom": {"Al375": [0.0, 0.0, 0.0], "O365": [0.01, -0.55, -1.74], "O186": [-1.3, -1.24, 0.58], "O167": [1.35, -1.24, 0.51], "O165": [1.31, 1.33, 0.53], "O185": [-1.1, 1.39, 0.84], "Zr197": [0.16, -2.31, 1.93], "Zr190": [2.35, 0.14, 1.94], "O150": [-1.51, 1.86, -1.91], "Zr198": [-2.22, -0.12, 2.18], "O362": [1.62, 1.95, -1.95], "Ti136": [0.03, 0.99, -3.09], "Zr199": [0.14, 2.86, 1.85], "Hf162": [-2.63, 2.42, -0.31], "O201": [1.14, 1.44, 3.16], "O360": [-3.16, -1.03, -1.62], "O172": [-3.49, 0.92, 0.82]}}}, "other_minima_without_the_electronic_search": {"r²SCAN": [{"eV_higher": 0.3, "bonded_to": "five O"}, {"eV_higher": 0.7, "bonded_to": "four O"}, {"eV_higher": 0.81, "bonded_to": "three O and two Ti"}, {"eV_higher": 0.93, "bonded_to": "four O"}]}, "electrons": {"HSE06": {"oxide_edges_nearest_the_defect_in_the_clean_stack_eV": {"valence": -5.19, "conduction": 0.37}, "those_edges_as_the_layer_of_defects_shifts_them_eV": {"valence": -5.11, "conduction": 0.45}, "peaks_that_it_adds_in_that_gap": [{"eV": -1.12, "state": "filled", "states_on_the_near_atoms": 0.4, "mostly_on": ["Zr198", "Zr197", "Al375"]}], "bader_electrons_gained_by_the_electrode": -0.43, "bader_charges": {"Al375": 2.57, "O365": -1.53, "O186": -1.52, "O167": -1.51, "O165": -1.46, "O185": -1.5}, "their_changes_from_the_clean_stack": {"O365": -0.12, "O186": -0.1, "O167": -0.09, "O165": -0.07, "O185": -0.09}, "shift_of_the_oxide's_bands_eV_by_distance_from_that_interface": {"4 Å": 0.08, "7 Å": 0.11, "9 Å": 0.09, "12 Å": 0.06, "15 Å": 0.04}}, "LAK": {"oxide_edges_nearest_the_defect_in_the_clean_stack_eV": {"valence": -4.41, "conduction": 0.17}, "those_edges_as_the_layer_of_defects_shifts_them_eV": {"valence": -4.35, "conduction": 0.23}, "peaks_that_it_adds_in_that_gap": "none found", "bader_electrons_gained_by_the_electrode": -0.41, "bader_charges": {"Al375": 2.58, "O365": -1.53, "O186": -1.51, "O167": -1.5, "O165": -1.46, "O185": -1.49}, "their_changes_from_the_clean_stack": {"O365": -0.12, "O186": -0.1, "O167": -0.09, "O165": -0.08, "O185": -0.09}, "spin_on_the_near_atoms_muB": 0.0, "shift_of_the_oxide's_bands_eV_by_distance_from_that_interface": {"4 Å": 0.06, "7 Å": 0.09, "9 Å": 0.07, "12 Å": 0.05, "15 Å": 0.03}}, "r²SCAN": {"oxide_edges_nearest_the_defect_in_the_clean_stack_eV": {"valence": -4.26, "conduction": 0.2}, "those_edges_as_the_layer_of_defects_shifts_them_eV": {"valence": -4.2, "conduction": 0.25}, "peaks_that_it_adds_in_that_gap": [{"eV": -0.77, "state": "filled", "states_on_the_near_atoms": 0.6, "mostly_on": ["Zr197", "Zr198", "Al375", "Zr190"]}], "bader_electrons_gained_by_the_electrode": -0.39, "bader_charges": {"Al375": 2.58, "O365": -1.52, "O186": -1.5, "O167": -1.49, "O165": -1.45, "O185": -1.48}, "their_changes_from_the_clean_stack": {"O365": -0.13, "O186": -0.11, "O167": -0.09, "O165": -0.08, "O185": -0.1}, "spin_on_the_near_atoms_muB": 0.0, "shift_of_the_oxide's_bands_eV_by_distance_from_that_interface": {"4 Å": 0.06, "7 Å": 0.09, "9 Å": 0.07, "12 Å": 0.05, "15 Å": 0.03}}, "PBEsol": {"oxide_edges_nearest_the_defect_in_the_clean_stack_eV": {"valence": -3.74, "conduction": 0.14}, "those_edges_as_the_layer_of_defects_shifts_them_eV": {"valence": -3.69, "conduction": 0.18}, "peaks_that_it_adds_in_that_gap": "none found", "bader_electrons_gained_by_the_electrode": -0.35, "bader_charges": {"Al375": 2.52, "O365": -1.46, "O186": -1.45, "O167": -1.44, "O165": -1.39, "O185": -1.43}, "their_changes_from_the_clean_stack": {"O365": -0.14, "O186": -0.11, "O167": -0.1, "O165": -0.08, "O185": -0.1}, "spin_on_the_near_atoms_muB": 0.0, "shift_of_the_oxide's_bands_eV_by_distance_from_that_interface": {"4 Å": 0.05, "7 Å": 0.07, "9 Å": 0.06, "12 Å": 0.04, "15 Å": 0.03}}}, "run_times": ["search of the defect's forms with the learned potential PET-MAD (374 atoms): 262 s on 16 vCPUs (AMD EPYC).", "relaxation with r²SCAN, 7 runs (374 atoms): 123 to 1,378 s each on 32 vCPUs (AMD EPYC).", "single point with r²SCAN, 4 runs (374 atoms): 703 to 1,749 s each on 32 vCPUs (AMD EPYC).", "relaxations with a learned potential, and not DFT (374 atoms): 15 s on one shared H100.", "single point with HSE06, 3 runs (374 atoms): 133 to 2,319 s each on one H200.", "single point with LAK, 2 runs (374 atoms): 1,137 to 2,079 s each on 32 vCPUs (AMD EPYC).", "single point with PBEsol, 2 runs (374 atoms): 508 to 1,043 s each on 32 vCPUs (AMD EPYC)."]}